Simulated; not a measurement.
{"formula": "Zr4TaN4", "space_group": "I4/m", "property": "vacancy", "of": {"defect": "Ta vacancy", "charge": 0}, "method": {"name": "r²SCAN supercell, relaxed in a fixed cell", "program": "dft", "known_error": "In 25 pure metals the vacancy's energy was 0.3 eV from the measured one on average and up to 1.1 eV off; no alloy or metallic compound was checked, and of magnetic compounds only two oxides, whose O vacancies were 0.3 and 0.9 eV too high."}, "notes": ["It is in a supercell of 72 atoms that repeats every 10.0 Å.", "The values leave out spin–orbit coupling."], "caution": "Some of these results are doubtful; see the notes after them.", "values": {"formation_energy_with_its_atom_put_in_its_element_eV": 2.44, "the_same_with_no_atom_moved_eV": 3.15, "element_as": "bcc Ta (space group Im-3m)", "change_of_net_moment_muB": 0.0}, "structure": {"cell": {"a": 7.086, "c": 4.638}, "sites": [["Zr", "8h", 0.1985, 0.4003, 0], ["Ta", "2a", 0, 0, 0], ["N", "8h", 0.0976, 0.7045, 0]], "relaxed_in": "r²SCAN", "starting_structure": "a calculated one from the Alexandria database"}, "ground_state": {"method": "r²SCAN", "program": "dft", "energy_above_hull_meV_per_atom": 73, "magnetic_order": "none"}, "notes_on_the_results": {"notes": ["The energy with no atom moved is rough, since it adds the gain by relaxing as found on the relaxation's coarser k-points.", "Relaxing moves the nearest atoms: 4 N by 0.09 Å outwards.", "The final run's finer k-points raised the vacancy's energy by 0.12 eV, which is included. A learned potential (PET-OMat) gave DFT its first guess, and found no other low minimum by pushing the atoms around this vacancy.", "The crystal lies above a mixture that has elemental Ta, so Ta's chemical potential in it may be above the element's, which would raise the energy by as much."]}, "run_times": {"this_property": ["The learned potential PET-OMat, relaxations of a supercell with a vacancy (71 atoms, 1 defect position): 35 s on 16 vCPUs (AMD EPYC).", "r²SCAN relaxation in a fixed cell, 2 runs (16 k-points, 5 steps): 12 s (71 atoms) and 17 s (72 atoms) on 16 vCPUs (AMD EPYC).", "r²SCAN single point, 5 runs: from 12 s (71 atoms, 16 k-points) to 43 s (71 atoms, 144 k-points) on 16 vCPUs (AMD EPYC), summing to 2.0 min.", "r²SCAN single point (9 atoms, 128 k-points): 28 s on 4 vCPUs (Intel Xeon).", "Together these used 50 vCPU-minutes.", "Its runs, timed or not, include those on the perfect crystal, but not any shared ones behind its element's energy."]}}